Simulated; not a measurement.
{"material": "amorphous Si₅₆H₄₄ at 1.948 g/cm³", "nominal_atomic_percent": {"H": 44.0, "Si": 56.0}, "how_its_cells_were_made": "Learned potentials (NEPs) cooled 6 melts of about 146 atoms (starting temperature 2000 to 2300 K) at 17 to 280 K/ps, at the stated density. Of several coolings of each, the amorphous one of lowest energy was annealed by the learned potential PET-MAD. The amorphous ones were 6 from NEP89. VASP, in r²SCAN+rVV10 without spin, then relaxed each glass's atoms at 0 K. Springs hindered gas molecules from forming while it was hot. The density is an input. So fast a quench leaves far more dangling bonds than a real film has, and the composition may really crystallise or unmix.", "cell": "Number 6 of 6. One cell's values scatter about the glass's.", "atoms_in_the_cell": {"H": 64, "Si": 82}, "structure": {"method": "A learned potential's quench, last relaxed in r²SCAN+rVV10 by our DFT code.", "cubic_cell_side_angstrom": 12.637, "positions_angstrom": {"H": [[6.72, 6.46, 1.27], [5.8, 4.42, 1.82], [5.56, 0.99, 10.04], [6.14, 11.44, 1.83], [0.72, 2.82, 5.9], [7.29, 8.54, 1.07], [10.51, 1.86, 11.23], [4.93, 4.08, 12.15], [5.34, 4.34, 7.29], [4.91, 6.09, 0.75], [10.29, 9.39, 9.57], [11.95, 3.81, 1.37], [7.82, 4.43, 1.99], [4.1, 6.03, 6.34], [11.66, 1.59, 2.22], [0.04, 6.17, 12.25], [0.74, 1.19, 9.78], [9.83, 7.98, 1.25], [5.88, 8.68, 2.63], [5.95, 11.59, 4.29], [4.12, 11.57, 3.0], [12.47, 3.95, 4.49], [12.22, 4.62, 7.47], [3.38, 7.27, 2.92], [10.27, 2.94, 4.59], [5.26, 0.92, 3.23], [4.17, 7.56, 4.89], [9.66, 9.24, 11.83], [1.41, 12.29, 6.27], [3.88, 2.24, 10.08], [8.53, 10.73, 10.26], [7.11, 0.48, 0.55], [3.84, 5.34, 3.95], [11.94, 0.29, 11.55], [11.71, 11.71, 9.51], [2.84, 9.6, 3.39], [9.71, 4.24, 6.36], [10.77, 11.22, 11.12], [10.37, 2.0, 6.87], [9.57, 0.13, 9.63], [10.61, 8.02, 5.52], [7.2, 4.86, 12.46], [1.19, 4.38, 0.67], [8.56, 2.05, 9.84], [11.41, 1.36, 4.91], [10.53, 5.7, 5.3], [0.49, 2.29, 12.27], [0.19, 9.64, 9.96], [4.78, 2.01, 7.86], [1.77, 11.55, 4.22], [6.69, 2.48, 12.29], [10.45, 12.55, 7.58], [8.9, 10.24, 1.9], [3.29, 3.19, 4.93], [11.15, 8.73, 7.52], [7.64, 10.41, 12.3], [8.91, 3.38, 12.11], [9.38, 4.81, 3.59], [1.39, 2.09, 3.55], [8.91, 6.05, 7.05], [10.54, 9.04, 3.36], [1.74, 4.72, 3.2], [11.79, 3.57, 11.67], [11.26, 1.06, 8.64]], "Si": [[5.56, 10.37, 9.4], [3.94, 10.29, 6.18], [2.22, 11.77, 9.06], [7.31, 2.22, 5.79], [9.68, 11.43, 1.42], [7.41, 6.02, 6.03], [12.02, 3.8, 10.23], [5.41, 3.13, 2.43], [0.43, 8.17, 1.86], [8.46, 0.22, 12.62], [12.63, 9.17, 12.46], [10.93, 2.76, 1.66], [0.54, 0.81, 12.19], [4.42, 12.54, 6.06], [6.35, 3.83, 11.81], [2.56, 4.16, 8.22], [10.65, 0.14, 4.54], [0.95, 6.69, 5.71], [6.22, 6.48, 9.55], [4.44, 3.0, 8.91], [4.4, 4.02, 4.34], [6.74, 8.85, 3.84], [8.61, 0.12, 3.31], [11.72, 6.44, 2.63], [8.48, 3.31, 9.05], [1.54, 4.66, 10.25], [9.93, 6.39, 11.49], [11.88, 9.94, 7.05], [8.03, 7.52, 10.78], [10.64, 10.28, 12.25], [4.01, 0.32, 3.77], [7.33, 11.04, 4.27], [9.5, 3.35, 3.4], [6.3, 7.52, 7.38], [3.59, 6.23, 0.07], [6.38, 4.14, 9.53], [2.24, 1.3, 2.6], [10.26, 11.57, 6.49], [9.7, 2.16, 12.43], [6.03, 4.17, 5.99], [3.47, 9.94, 8.4], [3.59, 2.37, 1.0], [11.67, 11.7, 2.75], [3.69, 9.67, 0.68], [2.81, 7.73, 8.89], [2.38, 0.43, 7.11], [9.19, 8.53, 9.06], [8.39, 12.21, 10.35], [10.02, 6.54, 8.12], [1.28, 2.47, 7.24], [4.39, 0.56, 12.35], [12.15, 7.23, 11.32], [7.47, 2.17, 3.43], [2.26, 10.2, 4.63], [7.14, 9.01, 12.31], [9.91, 6.48, 1.14], [7.35, 9.48, 8.03], [11.97, 9.51, 3.38], [0.91, 12.33, 1.55], [2.41, 12.44, 11.29], [0.5, 5.15, 3.91], [1.75, 10.69, 0.03], [0.12, 10.79, 9.02], [0.79, 6.75, 9.49], [12.22, 6.12, 7.52], [0.46, 8.98, 5.32], [12.41, 1.94, 8.93], [10.03, 4.88, 9.77], [4.73, 11.61, 1.36], [2.84, 6.2, 7.08], [10.37, 6.96, 4.51], [2.76, 7.76, 1.66], [7.95, 11.12, 6.48], [5.17, 8.45, 5.55], [6.35, 12.61, 9.3], [4.26, 7.18, 10.65], [5.03, 9.23, 11.45], [8.1, 6.97, 4.05], [9.23, 2.94, 6.87], [6.56, 0.34, 6.98], [2.43, 4.22, 12.49], [7.86, 5.9, 2.02]]}}, "density": {"method": "It's an input.", "g_per_cm3": 1.95}, "pressure": {"method": "The static pressure at that density, in r²SCAN+rVV10 by our DFT code.", "known_error": "It was within 1.5 GPa of VASP's in 19 films. It depends on the quench, and isn't a prediction of a deposited film's stress.", "gpa": 3.4}, "thermal_conductivity": {"method": "Calculated by the harmonic theory of Allen and Feldman, in r²SCAN+rVV10 without spin, by our plane-wave PAW DFT code. That relaxed the cell's atoms again at its volume, to 0.003 eV/Å, and found its force constants by perturbation theory, at 500 eV and the k-point (¼, ¼, ¼). They were interpolated to 4×4×4 wavevectors. The long-ranged forces of the Born charges are left out in this cell, where the filled and empty levels at that k-point, which may be a defect's, lie within 0.5 eV, and the levels there are smeared by 0.05 eV. A mode's diffusivity sums its couplings to the others by the heat flux, and we gave that sum's delta function a Gaussian's standard deviation of 1.1 meV, which is four spacings of the lower half of the modes. The modes have Bose–Einstein statistics, and the structure is frozen at every temperature. Anharmonicity, the long free paths of sound waves, any electrons' heat and a film's interfaces are left out.", "known_error": "It failed its check, and can read far too low. For 17 films of silicon nitride, silicon and carbon at room temperature, it gave a median 0.7 of the measured value, and 0.4 to 1.0 for eight in ten. It told them apart no better than one constant does. Hydrogenated silicon came out at a third of the measured value, and a bulk diamond-like carbon at under a tenth. Three carbon films read 0.8 to 1.5 at room temperature, and 0.4 to 0.9 at 100 K.", "cautions": ["Some of these results are doubtful; see the notes after them."], "at_300_k_w_per_m_k": 0.517, "along_x_y_and_z_at_300_k_w_per_m_k": [0.514, 0.489, 0.547], "by_temperature_w_per_m_k": {"100 K": 0.322, "150 K": 0.404, "200 K": 0.457, "250 K": 0.493, "300 K": 0.517, "400 K": 0.546, "500 K": 0.562, "600 K": 0.571}, "notes_on_the_results": {"cautions": ["In this cell, halving or doubling the Gaussian changes the value at 100 K by 11%."]}}, "run_times": ["r²SCAN+rVV10 relaxation, perturbation theory and Allen–Feldman sums in our DFT code (146 atoms): 1,989 s on 16 vCPUs (AMD EPYC)."]}